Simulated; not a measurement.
{"formula": "HgS", "space_group": "F-43m", "property": "a calculation that gave no result", "of": {"calculation": "the Boltzmann equation for a metal", "settings": {"spin-orbit": true, "functional": "PBEsol"}}, "method": {"name": "An attempt at harmonic phonons and their coupling to the electrons by linear response in PBEsol, with spin–orbit coupling, and then at the Boltzmann equation", "program": "dft"}, "notes": ["The remaining notes are on the crystal's structure and ground state.", "A real form can lie above another if it is made at high pressure or temperature. DFT can also misrank two forms, as r²SCAN puts rutile above anatase, and hcp Co above bcc."], "caution": "The crystal's structure or ground state is in some doubt; see the notes after the results.", "structure": {"cell": {"a": 5.895}, "sites": [["Hg", "4a", 0, 0, 0], ["S", "4c", 0.25, 0.25, 0.25]], "relaxed_in": "r²SCAN+rVV10", "starting_structure": "a measured one from the Crystallography Open Database"}, "ground_state": {"method": "r²SCAN+rVV10", "program": "dft", "energy_above_hull_meV_per_atom": 42, "magnetic_order": "none"}, "notes_on_the_results": {"notes": ["No value is given. The calculation couldn't be completed. There were 2 runs, in which the phonons' mesh, the k-points and the Fermi surface's mesh stood for supercells of the following widths. At 17, 50 and 116 Å, the run couldn't be completed. At 21, 42 and 133 Å, the same happened. For the linear response, the crystal was first relaxed again in PBEsol, where its volume is 1.0% smaller. The second relaxation and the linear response have no dispersion forces. The second relaxation has no spin–orbit coupling.", "The remaining notes are on the crystal's structure and ground state.", "The crystal lies 42 meV per atom above another structure of this formula, a measured one (COD 9012082) in space group P3_221.", "The ground state's bands, in r²SCAN+rVV10, touch or overlap only slightly, and that functional can close a real gap."]}, "run_times": {"this_calculation": ["PBEsol single point (2 atoms, 6×6×6 k-mesh): 3 s on 4 vCPUs (AMD EPYC).", "PBEsol relaxation, 2 runs (2 atoms): 6 s (12×12×12 k-mesh, 5 steps) and 8 s (16×16×16 k-mesh, 3 steps) on 4 vCPUs (AMD EPYC).", "PBEsol+SOC DFPT electron–phonon coupling with its ground state, Boltzmann resistivity and Eliashberg equations, stopped by an error, 2 runs (2 atoms): 8.8 min (12×12×12 k-mesh, 4×4×4 q-mesh) and 18 min (10×10×10 k-mesh, 5×5×5 q-mesh) on 60 vCPUs (Intel Xeon).", "Together these used 27 vCPU-hours."]}}